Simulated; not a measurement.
{"formula": "ErPdSb", "space_group": "F-43m", "property": "relaxed structure and ground state", "method": {"name": "BLYP", "program": "our DFT code", "in_general": "The crystal is relaxed with density functional theory in our DFT code, a plane-wave PAW code, using BLYP, a GGA functional, with spin. DFT starts from a learned potential's guess (PET-MAD or PET-OMat) where that lies near the starting structure, and from the starting structure too where the guess goes far. A few collinear magnetic orders are tried wherever a moment survives, and the relaxation keeps the starting symmetry unless such an order lowers it. All this is at 0 K, for perfectly ordered crystals, without zero-point energy, spin–orbit coupling, a Hubbard U or long-range dispersion forces.", "caveats": ["Holding 4f in the core can leave false steps in formation energy against La and Lu, which keep it in the valence. We haven't measured them in BLYP. A frozen 4f shell overstates the lanthanides' contraction. In our r²SCAN tests against measured cells, insulators' volumes were typically 2% too large with Pr or Nd and 1 to 2% too small with Dy to Tm, against 0.5% too large with Y, La or Lu.", "Our PAW files hold the 4f electrons of Er in the core, as those of a trivalent ion, so its 4f moments and levels are left out unless a method treats that shell by name."]}, "notes": ["Er is calculated as trivalent, with its 4f electrons held in the core, so their moment and levels are left out. Its PAW file is pslibrary's, regenerated by Quantum ESPRESSO 7.5's atomic code with an added f projector that was set by agreement with VASP.", "Holding 4f in the core can leave false steps in formation energy against La and Lu, which keep it in the valence. We haven't measured them in BLYP. A frozen 4f shell overstates the lanthanides' contraction. In our r²SCAN tests against measured cells, insulators' volumes were typically 2% too large with Pr or Nd and 1 to 2% too small with Dy to Tm, against 0.5% too large with Y, La or Lu."], "structure": {"cell": {"a": 6.679}, "sites": [["Er", "4a", 0, 0, 0], ["Pd", "4c", 0.25, 0.25, 0.25], ["Sb", "4b", 0.5, 0.5, 0.5]], "relaxed_in": "BLYP", "starting_structure": "a calculated one from the Materials Project", "before_relaxation": {"space_group": "F-43m", "cell": {"a": 6.524}, "sites": [["Er", "4a", 0, 0, 0], ["Pd", "4c", 0.25, 0.25, 0.25], ["Sb", "4b", 0.5, 0.5, 0.5]]}}, "values": {"volume_Å3_per_atom": 24.83, "density_g_per_cm3": 8.81, "formation_energy_eV_per_atom": -1.08, "band_gap_eV": 0.24, "least_direct_gap_eV": 0.28, "magnetic_order_without_4f_moments": "none"}, "notes_on_the_results": {"notes": ["Relaxed ErPdSb: space group F-43m, 3 atoms in the primitive cell, 24.83 Å³ per atom, 8.81 g/cm³", "Neighbours: Er has 4 Pd at 2.89 Å and 6 Sb at 3.34 Å. Pd has 4 Sb at 2.89 Å and 4 Er at 2.89 Å. Sb has 4 Pd at 2.89 Å and 6 Er at 3.34 Å.", "Formation energy: −1.080 eV per atom, from hcp Er (space group P6_3/mmc), fcc Pd (space group Fm-3m, ferromagnetic in BLYP, unlike the real metal) and rhombohedral Sb (space group R-3m).", "Magnetism: no moments survive from a start with parallel spins. Er's 4f moment is left out, since its 4f electrons are held in the core.", "Band gap (BLYP): 0.24 eV, indirect, from Γ to X. The least direct gap is 0.28 eV, at Γ."]}, "run_times": {"this_calculation": ["Our DFT code, BLYP single point, 4 runs (3 atoms): from 2 s (6×6×6 k-mesh, light settings) to 4 s (5×5×5 k-mesh, spin-polarised) on 4 vCPUs (Intel Xeon), summing to 12 s.", "Our DFT code, BLYP relaxation (3 atoms, 7×7×7 k-mesh, 5 steps): 14 s on 4 vCPUs (Intel Xeon).", "Our DFT code, BLYP single point with band energies, 3 runs (3 atoms, 7×7×7 k-mesh): from 3 s (bands at 8 k-points) to 6 s (bands at 72 k-points) on 4 vCPUs (Intel Xeon), summing to 12 s.", "Together these used 2.5 vCPU-minutes."]}}